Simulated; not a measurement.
{"property": "adsorption energy beyond DFT", "adsorbate": "Hf(NMe2)4", "adsorbate_name": "tetrakis(dimethylamido)hafnium", "adsorbate_formula": "C8H24HfN4", "surface": "bare cubic TaN(100), distorted", "series": ["Adsorption of compounds of Hf on bare cubic TaN(100), distorted, changing the ligands", "Adsorption of the compounds M(NMe2)4 on bare cubic TaN(100), distorted, changing the central atom M", "Adsorption of Hf(NMe2)4 on the bare (100) faces of cubic nitrides and carbides, changing the compound"], "definition": "The energy of the slab with one adsorbate, less those of the relaxed clean slab and the free adsorbate, so that a negative one means binding. It has no zero-point, thermal or spin–orbit term.", "slab": "The slab was cut from the bulk crystal, with 3 atomic layers. The lowest is held at the bulk's places. The best arrangements from annealing with the learned potential PET-MAD-S were at most 0.01 eV lower in DFT. Its cell has 48 Ta and 48 N, and one adsorbate on one side, which is 0.65 per nm².", "structures": "A value beyond DFT is from single points on r²SCAN+rVV10's lattice and structures, and not at its own minimum. The structure with the adsorbate is the lowest found in which it stays whole, from poses that learned potentials proposed. Its Hf is bonded to 1 N of the surface; 3 of its N are each bonded to 1 Ta of the surface.", "methods": {"RPA": "Exact exchange and the RPA's correlation on PBEsol's orbitals, with PAW, cutoffs of 570 eV for the orbitals and 200 eV for the response, and the DFT code's own corrections for that cutoff and for the mesh. It takes the whole slab, without spin, in a cell 24 Å high, with a shifted 2×2 mesh, and the free adsorbate in a box. The slab has Fermi–Dirac smearing of 0.1 eV.", "the functionals": "Plane-wave PAW DFT, with a dipole correction and Gaussian smearing of 0.2 eV, extrapolated to none. r²SCAN+rVV10 relaxed the slabs at a cutoff of 570 eV with a Γ-centred 3×3 mesh. rev-vdW-DF2 and vdW-DF2 each relaxed the lowest structure and its references again, with no search of its own (so a looser form may be lower in it) and with the slab scaled to its own lattice, at 510 eV (570 for vdW-DF2). The free adsorbate is in a box, at Γ with 0.01 eV of smearing, relaxed from a conformer that the learned potential OrbMol chose. The DFT code's cutoffs are the middle of a smooth edge, and its single points have its search for lower electronic states. The slab's runs have no spin."}, "known_errors": {"beyond DFT": "This sort of face and adsorbate is unchecked against measurements. In tests of convergence alone, a finer mesh or a higher response cutoff moved the RPA by 0.01 eV (1%) on average.", "the functionals": "Against 5 measured energies of small molecules on RuO₂, IrO₂ and TiN, r²SCAN+rVV10 failed our check. It missed them by 0.47 eV on average (41% of their mean), mostly binding too strongly. The other methods' errors in the energies were 31% in rev-vdW-DF2, 17% in vdW-DF2 and 36% in RPBE. None of those adsorbates had Hf. Against the RPA on its own structures, on Cu, Ru, Mo and TiN, r²SCAN+rVV10 bound molecules more strongly by 0.42 eV on average (44%, in 38 cases), and atoms and radicals by 0.45 eV (12%, in 17). rev-vdW-DF2 did so by 21% and 13%. In 70 random cases, two searches that were at least as thorough as this one differed by over 0.05 eV in five (by up to 1.2 eV, or about 50%), and in a sixth only one of them found a minimum with the molecule whole. So a lower structure is missed in a few per cent or more. In 25 cases, 1.3 to 2 times the area moved the energy by 0.02 eV on average (1%), and 0.19 at most. On ten metallic faces two more held layers moved CO's and O's energies by 0.06 eV on average (2%), and by 0.13 at most. "}, "notes": ["Real cubic TaN has vacancies. This perfect, thin slab distorts, which lifts one top N in four and lowers the energy by about 0.17 eV for each top Ta. That pattern is this cell's, not a measured one, and an adsorbate can change it.", "The energies here count from a higher, metastable form."], "doubts": ["Some of these results are doubtful; see the notes after them."], "adsorption_energy_eV": {"RPA": -3.56, "r²SCAN+rVV10": -4.03, "rev-vdW-DF2": -3.44, "vdW-DF2": -2.48}, "agreement": "All the methods agree on the sign.", "structure": {"about": "In Å, from the slab's nearest atom, with z along the outward normal.", "cell_ang": [[12.409, 0.0, 0.0], [0.0, 12.409, 0.0], [0.0, 0.0, 29.0]], "adsorbate": ["Hf -0.50 0.52 1.93", "C -0.75 -2.46 2.18", "N -1.63 -1.45 1.56", "C -2.95 -1.69 2.15", "H -0.83 -2.42 3.27", "H -1.01 -3.48 1.85", "H 0.30 -2.31 1.90", "H -3.23 -2.75 2.04", "H -3.73 -1.11 1.64", "H -2.98 -1.44 3.22", "C 0.71 -0.76 4.67", "N -0.14 0.14 3.93", "C -0.91 0.97 4.84", "H 0.13 -1.42 5.33", "H 1.30 -1.39 4.01", "H 1.41 -0.21 5.32", "H -1.56 1.66 4.29", "H -0.26 1.58 5.48", "H -1.56 0.37 5.49", "C 2.47 0.61 2.13", "N 1.50 1.56 1.58", "C 1.79 2.85 2.21", "H 2.27 -0.42 1.81", "H 2.46 0.64 3.22", "H 3.50 0.84 1.79", "H 1.23 3.66 1.75", "H 1.56 2.82 3.29", "H 2.86 3.10 2.10", "C -1.66 3.38 1.99", "N -1.95 2.02 1.53", "C -3.32 1.72 1.99", "H -0.65 3.69 1.74", "H -2.37 4.09 1.54", "H -1.79 3.47 3.08", "H -3.63 0.73 1.67", "H -3.39 1.79 3.08", "H -4.02 2.46 1.57"], "nearest_atoms_of_the_slab": ["N 0.00 0.00 0.00", "Ta 1.34 1.61 -0.72", "Ta -1.58 -1.36 -0.74", "Ta -1.60 1.67 -0.77", "N -0.06 3.30 -0.59", "N -3.27 0.14 -0.71", "N -0.06 -2.99 -0.61", "N -3.22 3.26 -0.84", "N 3.00 0.13 -0.74", "Ta -1.56 4.89 -0.91", "Ta -4.92 1.59 -0.89", "Ta -4.92 -1.31 -0.88", "N -3.21 -2.96 -0.81", "N 3.00 3.24 -0.80", "Ta 1.32 4.93 -0.88", "Ta 1.35 -1.34 -0.91", "Ta -1.55 -4.61 -0.89", "Ta 4.66 1.62 -0.90", "N -6.29 3.25 -0.55", "N -3.24 6.35 -0.69", "N 6.06 0.14 -0.16", "N -0.12 6.35 -0.14", "Ta -4.90 4.90 -0.88", "Ta 4.66 -1.34 -0.90", "N 3.01 -2.96 -0.80", "Ta 1.31 -4.62 -0.88", "Ta -4.89 -4.60 -0.87", "N -6.29 -2.96 -0.54"]}, "notes_on_the_results": {"doubts": ["In vdW-DF2 an atom of the slab far from the adsorbate moved by 0.5 Å, so that value may depend on the size of the cell, and compare two forms of the slab."]}, "run_times": ["the RPA on PBEsol's orbitals, in the DFT code, 2 runs (96 to 133 atoms): 687 to 5,215 s each on one H200.", "the RPA on PBEsol's orbitals, for the free adsorbate, in the DFT code (37 atoms): 140 s on one H200."]}